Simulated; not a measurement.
{"formula": "MgMn3Ru3P4", "space_group": "P-6m2", "property": "altermagnetism and spin splitting", "method": {"name": "r²SCAN", "program": "dft", "known_error": "Its classing of a given order agreed with a second analysis for all 137 antiferromagnets in our tests, so it is as sure as the calculated order and structure."}, "notes": ["The remaining notes are on the crystal's structure and ground state.", "r²SCAN can give a metal moments that are too large, or that the real one lacks, and can choose the wrong order."], "structure": {"cell": {"a": 7.162, "c": 3.35}, "sites": [["Mg", "1a", 0, 0, 0], ["Mn", "3j", 0.5428, 0.4572, 0], ["Ru", "3k", 0.1986, 0.8014, 0.5], ["P", "1c", "1/3", "2/3", 0], ["P", "3k", 0.8237, 0.1763, 0.5]], "relaxed_in": "r²SCAN", "starting_structure": "a calculated one from the Open Quantum Materials Database"}, "values": {"is_altermagnet": false, "largest_spin_moment_within_a_sphere_μB": 3.15}, "ground_state": {"method": "r²SCAN", "program": "dft", "energy_above_hull_meV_per_atom": 21, "magnetic_order": "antiferromagnetic"}, "notes_on_the_results": {"notes": ["In the calculated order, spins are parallel out to 2.66 Å, and opposed in all of the Mn–Mn pairs at 3.35 Å and in all at 4.28 Å. The real crystal's pattern can be another.", "It isn't an altermagnet, since a translation takes one spin's atoms to the other's, which makes the two spins' bands the same at every k-point. None of the orders that were searched is one."]}}